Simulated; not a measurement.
{"formula": "CuIn4SbS8", "space_group": "R3m", "property": "Seebeck coefficient against doping and temperature", "of": {"carriers": "electrons"}, "method": {"name": "Boltzmann equation at a constant relaxation time, on r²SCAN's bands with spin–orbit coupling", "program": "The DFT code and BoltzTraP2 26.3.1", "known_error": "In our tests on six undoped semimetals at 300 K, it had the wrong sign in four, and missed the measured coefficients by 9 to 177 μV/K. In later tests with the DFT code on ScAs and WSi₂, whose bands overlap by over 1 eV, it had the right signs, and missed their small coefficients by up to 7 μV/K. In our tests on 18 doped crystals with gaps under 1 eV in r²SCAN, it missed 76 measured coefficients by 24 μV/K in the median, and nine in ten by under 100."}, "notes": ["BoltzTraP2 interpolated the bands from 244 k-points that symmetry leaves distinct, and misses further points near the edges by about 1 meV.", "The undoped values hang on the gap, and the coefficient above all on the assumption that electrons and holes have the same relaxation time.", "Each mass is that of one parabolic band with as many electrons and the same conductivity or Seebeck coefficient. Those are of the electrons alone, and count the undoped crystal's own among them.", "The values without an axis are for grains of all orientations side by side.", "While one sign of carrier conducts, the coefficient depends on how the relaxation time changes with energy, and not on its length. The second set of values has scattering in proportion to the density of states, which in doped crystals missed measurements by more, nearly always falling short, and sometimes had the wrong sign.", "Doping only moves the Fermi level in the static crystal's bands, which is crude at 10²¹ per cm³. Phonon drag and polarons are left out, and whether the crystal can be so doped or so heated isn't calculated.", "The remaining notes are on the crystal's structure and ground state.", "r²SCAN puts Cu's and Ag's filled d levels too high, so such a compound's gap is typically 0.6 to 1.1 eV too narrow, and can close."], "caution": "Some of these results are doubtful; see the notes after them.", "structure": {"cell": {"a": 7.677, "c": 18.635}, "sites": [["Cu", "3a", 0, 0, 0], ["In", "3a", 0, 0, 0.2478], ["In", "9b", 0.1744, 0.8256, 0.4564], ["Sb", "3a", 0, 0, 0.6308], ["S", "3a", 0, 0, 0.3829], ["S", "3a", 0, 0, 0.8722], ["S", "9b", 0.1666, 0.8334, 0.7108], ["S", "9b", 0.1738, 0.8262, 0.201]], "relaxed_in": "r²SCAN", "starting_structure": "a calculated one from the Alexandria database"}, "values": {"net_doping_per_cm3": [1e+18, 1e+19, 1e+20, 1e+21], "seebeck_coefficient_microvolt_per_K": {"300 K": [-40, -77, -33, null], "600 K": [-42, -54, -62, null], "900 K": [-50, -55, -77, null]}, "seebeck_coefficient_with_scattering_by_density_of_states_microvolt_per_K": {"300 K": [-105, -85, -16, null], "600 K": [-90, -85, -33, null], "900 K": [-82, -79, -46, null]}, "seebeck_coefficient_by_axis_microvolt_per_K": {"a": {"300 K": [-37, -75, -32, null], "600 K": [-38, -51, -62, null], "900 K": [-46, -52, -75, null]}, "c": {"300 K": [-44, -79, -33, null], "600 K": [-47, -59, -63, null], "900 K": [-56, -61, -78, null]}}, "conductivity_over_relaxation_time_1e18_per_ohm_m_s": {"300 K": [1.3, 1.7, 11, null], "600 K": [4.0, 4.3, 10, null], "900 K": [7.0, 7.2, 11, null]}, "conductivity_over_relaxation_time_by_axis_1e18_per_ohm_m_s": {"a": {"300 K": [1.3, 1.6, 9.9, null], "600 K": [3.8, 4.0, 9.8, null], "900 K": [6.7, 6.8, 11, null]}, "c": {"300 K": [1.5, 1.9, 12, null], "600 K": [4.4, 4.7, 12, null], "900 K": [7.8, 8.0, 13, null]}}, "undoped_seebeck_coefficient_microvolt_per_K": {"300 K": -32, "600 K": -40, "900 K": -49}, "undoped_seebeck_coefficient_with_scattering_by_density_of_states_microvolt_per_K": {"300 K": -107, "600 K": -91, "900 K": -82}, "undoped_seebeck_coefficient_by_axis_microvolt_per_K": {"a": {"300 K": -30, "600 K": -37, "900 K": -45}, "c": {"300 K": -37, "600 K": -46, "900 K": -56}}, "undoped_conductivity_over_relaxation_time_1e18_per_ohm_m_s": {"300 K": 1.3, "600 K": 4.0, "900 K": 7.0}, "undoped_conductivity_over_relaxation_time_by_axis_1e18_per_ohm_m_s": {"a": {"300 K": 1.3, "600 K": 3.8, "900 K": 6.6}, "c": {"300 K": 1.4, "600 K": 4.4, "900 K": 7.8}}, "undoped_carriers_of_each_sign_per_cm3": {"300 K": 9.5e+18, "600 K": 3e+19, "900 K": 5.6e+19}, "fermi_level_above_the_conduction_band_bottom_eV": {"300 K": [0.06, 0.08, 0.31, null], "600 K": [0.12, 0.13, 0.3, null], "900 K": [0.18, 0.19, 0.31, null]}, "conductivity_mass_in_electron_masses": {"300 K": [0.25, 0.25, 0.27, null], "600 K": [0.25, 0.25, 0.27, null], "900 K": [0.27, 0.27, 0.28, null]}, "seebeck_mass_in_electron_masses": {"300 K": [0.25, 0.25, 0.23, null], "600 K": [0.24, 0.24, 0.24, null], "900 K": [0.24, 0.24, 0.24, null]}, "highest_power_factor_over_relaxation_time_1e10_W_per_m_K2_s": {"300 K": 1.7, "600 K": 4.2, "900 K": 7.2}, "doping_at_that_power_factor_per_cm3": {"300 K": 3e+19, "600 K": 8e+19, "900 K": 2e+20}, "seebeck_coefficient_at_that_power_factor_microvolt_per_K": {"300 K": -73, "600 K": -69, "900 K": -68}, "gap_of_these_bands_eV": 0.03}, "ground_state": {"method": "r²SCAN", "program": "dft", "energy_above_hull_meV_per_atom": 39, "magnetic_order": "none"}, "notes_on_the_results": {"notes": ["The undoped crystal's own electrons and holes change the coefficient by 10 μV/K or more up to 10¹⁹ per cm³ at 300 K, up to 10¹⁹ at 600 K and up to 10²⁰ at 900 K, and the second set's often at heavier doping and lower temperature too. Those values hang on the gap, and on giving electrons and holes the same relaxation time. r²SCAN usually makes a gap too narrow. HSE06 gives these bands a gap of 0.36 eV.", "The bands have a gap of 0.03 eV, against a gap or overlap of under 0.05 eV without spin–orbit coupling. A narrow gap or an overlap can change much with the method, and these results with it.", "Within 0.3 eV of their bottom, the conduction bands have minima at Γ (one valley).", "If the real crystal has a gap, even HSE06 may leave it too narrow or closed, since the structure was relaxed without one, which can move the bonds that set it.", "A null Seebeck coefficient at one doping is where the Fermi level would lie over 0.5 eV beyond the gap, which wasn't calculated.", "The highest power factor is sought among the dopings of 10¹⁷ to 10²¹ per cm³ that give the coefficient the carriers' own sign, and leave the Fermi level within 0.5 eV of the gap. At 300, 600 and 900 K its coefficient is under 100 μV/K in size, so the carriers' own conduction of heat would leave a poor thermoelectric."]}, "run_times": {"this_property": ["r²SCAN+SOC single point with band energies, 3 runs (14 atoms, 6×6×6 k-mesh): from 19 s (bands at 19 k-points) to 92 s (bands at 151 k-points) on 16 vCPUs, summing to 2.6 min.", "BoltzTraP2, band interpolation and Boltzmann transport (14 atoms, 18 bands, 244 irreducible k-points): 4 s on 4 vCPUs (AMD EPYC).", "BoltzTraP2, band interpolation and search for valleys (14 atoms, 18 bands, 244 irreducible k-points): 3 s on 4 vCPUs (AMD EPYC).", "Together these used 42 vCPU-minutes."]}}